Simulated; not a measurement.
{"formula": "Y7Pd2S2", "space_group": "Imm2", "property": "Bader charges", "method": {"name": "r²SCAN, with Bader's analysis of the density", "program": "our DFT code", "known_error": "In our tests on over 100 crystals, our DFT code's and VASP's mean charges of an element differed by 0.01 e in the median, and by about 0.3 e at most, in perchlorates, where our DFT code's match a calculation with all the electrons."}, "notes": ["Sites are numbered by element in the order of the structure's list, and are given only where an element's atoms differ by 0.05 e or more.", "A Bader charge is not an oxidation state: in a salt it's usually smaller, and in an alloy it also counts how the atoms share the space.", "Our own script averages the atoms' charges, and gives any maximum of the density on a bond between two like atoms of a non-metal or metalloid to those atoms.", "Electrons between the atoms, as in an electride, count as an atom's unless the density has a maximum there."], "caution": "The crystal's structure or ground state is in some doubt; see the notes after the results.", "structure": {"cell": {"a": 3.839, "b": 15.088, "c": 9.399}, "sites": [["Y", "2a", 0, 0, 0], ["Y", "4d", 0, 0.1168, 0.3836], ["Y", "4d", 0, 0.3155, 0.5952], ["Y", "4d", 0, 0.3723, 0.2299], ["Pd", "4d", 0, 0.2388, 0.8925], ["S", "2a", 0, 0, 0.6245], ["S", "2b", 0, 0.5, 0.7352]], "relaxed_in": "r²SCAN", "starting_structure": "a calculated one from the Open Quantum Materials Database"}, "values": {"mean_charges_e": {"Y": 1.33, "Pd": -2.79, "S": -1.69}, "charges_of_unlike_sites_e": {"Y1": 1.07, "Y2": 1.46, "Y3": 1.23, "Y4": 1.43}, "mean_basin_volumes_Å3": {"Y": 19.5, "Pd": 37.4, "S": 28.8}, "electrons_outside_the_atoms_per_formula_unit": 0.35}, "ground_state": {"method": "r²SCAN", "program": "our DFT code", "energy_above_hull_meV_per_atom": 79, "magnetic_order": "ferromagnetic", "kind_of_order_is_decided_in_this_method": false}, "notes_on_the_results": {"notes": ["The density has maxima away from the nuclei, whose 0.35 electrons per formula unit belong to no atom.", "The remaining notes are on the crystal's structure and ground state.", "The magnetic order is undecided, since a rougher run with opposed spins, which are slight within the atomic spheres, ended near or below parallel spins and wasn't followed up. DFT often gives a metal weak moments that the real one lacks, so this one's may not be real."]}, "run_times": {"this_property": ["Our DFT code, r²SCAN single point with Bader charges (11 atoms, 320 k-points, spin-polarised): 72 s on 16 vCPUs (AMD EPYC)."]}}